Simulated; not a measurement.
{"formula": "TiNi3", "space_group": "P6_3/mmc", "property": "pair of antisites", "of": {"defect": "Ni and Ti on each other's sites", "charge": 0}, "method": {"name": "r²SCAN supercell, relaxed in a fixed cell", "program": "dft", "known_error": "It wasn't checked against measurement; in seven tests a larger cell changed it by up to 0.34 eV, and may change it by more where the two atoms aren't neighbours or leave their sites."}, "notes": ["Two nearby atoms of unlike elements, from among Ni and Ti, were exchanged in a supercell of 64 atoms that repeats every 9.7 Å, and all atoms were relaxed in the fixed cell.", "An element's sites are numbered in the order in which the structure lists them."], "values": {"energy_to_exchange_two_nearby_atoms_eV": 2.48}, "structure": {"cell": {"a": 5.053, "c": 8.237}, "sites": [["Ti", "2a", 0, 0, 0], ["Ti", "2c", "1/3", "2/3", 0.25], ["Ni", "6g", 0.5, 0, 0], ["Ni", "6h", 0.8278, 0.6556, 0.25]], "relaxed_in": "r²SCAN", "starting_structure": "a measured one from the Crystallography Open Database"}, "ground_state": {"method": "r²SCAN", "program": "dft", "energy_above_hull_meV_per_atom": 0, "magnetic_order": "none"}, "notes_on_the_results": {"notes": ["The cheapest pair is Ni2–Ti2 (2.53 Å), whose exchange takes 2.48 eV.", "The mean distance to the atoms that were nearest to each site goes from 2.53 to 2.58 Å with Ti on Ni2's site (3 Ti and 9 Ni, which end at 2.28 to 2.88 Å) and from 2.53 to 2.51 Å with Ni on Ti2's site (11 Ni and 1 Ti, which end at 2.28 to 2.56 Å).", "A learned potential (PET-OMat) gave DFT its first guesses, and found no other low minimum by pushing the atoms around this pair, leaving aside any in which it goes back. Also relaxed: Ni1–Ti2 (2.52 Å), 0.16 eV higher; Ni2–Ti1 (2.55 Å), 0.60 eV higher; Ni1–Ti1 (2.53 Å), 0.62 eV higher. That comparison is only on the relaxation's coarser k-points."]}, "run_times": {"this_property": ["The learned potential PET-OMat, relaxations of a supercell with an antisite pair (64 atoms, 4 defect positions): 24 s on 16 vCPUs (AMD EPYC).", "r²SCAN relaxation in a fixed cell, 6 runs (64 atoms, 3×3×3 k-mesh, 5 steps): from 1.7 min to 3.8 min (spin-polarised) on 16 vCPUs (AMD EPYC), summing to 13 min.", "r²SCAN single point, 8 runs: from 31 s (16 atoms, 864 k-points) to 7.0 min (64 atoms, 6×6×6 k-mesh) on 16 vCPUs, summing to 26 min.", "r²SCAN single point (16 atoms, 108 k-points): 12 s on 4 vCPUs (AMD EPYC).", "Together these used 11 vCPU-hours.", "Its runs, timed or not, include those on the perfect crystal."]}}